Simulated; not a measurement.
{"formula": "YMg2Co", "space_group": "P-1", "property": "Bader charges", "method": {"name": "r²SCAN, with Bader's analysis of the density", "program": "our DFT code", "known_error": "In our tests on over 100 crystals, our DFT code's and VASP's mean charges of an element differed by 0.01 e in the median, and by about 0.3 e at most, in perchlorates, where our DFT code's match a calculation with all the electrons."}, "notes": ["A Bader charge is not an oxidation state: in a salt it's usually smaller, and in an alloy it also counts how the atoms share the space.", "Our own script averages the atoms' charges, and gives any maximum of the density on a bond between two like atoms of a non-metal or metalloid to those atoms.", "Electrons between the atoms, as in an electride, count as an atom's unless the density has a maximum there.", "The remaining notes are on the crystal's structure and ground state.", "r²SCAN puts the magnetic metals Cr, Fe and Co too low in energy beside many of their compounds, so one that has been made can seem unstable, most of all where that element is among its competing phases.", "r²SCAN can give a metal moments that are too large, or that the real one lacks, and can choose the wrong order."], "caution": "The crystal's structure or ground state is in some doubt; see the notes after the results.", "structure": {"cell": {"a": 5.309, "b": 5.479, "c": 7.19, "alpha": 68.31, "beta": 78.93, "gamma": 61.78}, "sites": [["Y", "2i", 0.2423, 0.3129, 0.3433], ["Mg", "2i", 0.0854, 0.9299, 0.8113], ["Mg", "2i", 0.4065, 0.2813, 0.8425], ["Co", "2i", 0.2957, 0.7073, 0.4993]], "relaxed_in": "r²SCAN", "starting_structure": "a calculated one from the Alexandria database"}, "values": {"mean_charges_e": {"Y": 1.34, "Mg": 0.72, "Co": -2.67}, "mean_basin_volumes_Å3": {"Y": 19.1, "Mg": 15.7, "Co": 33.9}, "electrons_outside_the_atoms_per_formula_unit": 0.11}, "ground_state": {"method": "r²SCAN", "program": "our DFT code", "energy_above_hull_meV_per_atom": 80, "magnetic_order": "antiferromagnetic"}, "notes_on_the_results": {"notes": ["The density has maxima away from the nuclei, whose 0.11 electrons per formula unit belong to no atom.", "The remaining notes are on the crystal's structure and ground state.", "The crystal's relaxation began in space group C2/c with 8 atoms in the primitive cell, and didn't keep that symmetry.", "Against the structure on which the magnetic orders were first compared, the lowest one's relaxation strains the crystal by up to 1.2% and shifts atoms by up to 0.25 Å."]}, "run_times": {"this_property": ["Our DFT code, r²SCAN single point with Bader charges (16 atoms, 270 k-points, spin-polarised): 93 s on 16 vCPUs (AMD EPYC)."]}}